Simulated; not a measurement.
{"formula": "MgTiO3", "space_group": "R-3", "property": "point defect", "of": {"defect": "interstitial H"}, "method": {"name": "HSE06 supercell at one k-point, with the atoms held where r²SCAN left them after a search in PBEsol, and corrected for its size", "program": "VASP 6.6.1, with our DFT code for the band gap and the permittivities, and pydefect 0.10.1 for the correction", "known_error": "This sort of defect wasn't checked systematically, but donors' levels deeper than 0.1 eV were 0.3 eV from measured ones on average, and anion vacancies' 0.5 eV."}, "notes": ["Charges from +1 to −1 were calculated, in a supercell of 80 atoms whose images lie 10.1 Å apart. There, at one mean-value k-point, away from Γ, VASP relaxed ten defect structures with PBEsol, and then, with r²SCAN, the best at each charge that the defect held. A relaxation stops, often at its first step in the second functional, once it is predicted to gain under 4 meV more in the first or 8 meV in the second, and that gain is counted. One that runs out of steps may have up to 50 meV left. The size correction (after Kumagai and Oba) uses a static permittivity of 12 to 21 by axis.", "Only its likeliest places were calculated, so a lower one may have been missed. Only the nearest neighbours are listed, so longer bonds may be left out.", "The remaining notes are on the crystal's structure and ground state.", "In a wide-gap oxide of Ti, V, Nb, Ta, Mo or W, the gap in r²SCAN is typically 0 to 15% below the measured edge of absorption, by our tests."], "caution": "Some of these results are doubtful; see the notes after them.", "structure": {"cell": {"a": 5.054, "c": 13.879}, "sites": [["Mg", "6c", 0, 0, 0.1454], ["Ti", "6c", 0, 0, 0.356], ["O", "18f", 0.0177, 0.3717, 0.92]], "relaxed_in": "r²SCAN", "starting_structure": "a measured one from the Crystallography Open Database"}, "values": {"host_band_gap_eV": 5.31, "stable_charges": [1, 0, -1], "transition_levels": [{"charges": "+1/0", "above_valence_band_eV": 4.28, "below_conduction_band_eV": 1.03}, {"charges": "0/-1", "above_valence_band_eV": 4.5, "below_conduction_band_eV": 0.81}]}, "ground_state": {"method": "r²SCAN", "program": "our DFT code", "energy_above_hull_meV_per_atom": 0, "magnetic_order": "none"}, "notes_on_the_results": {"notes": ["VASP then ran HSE06 on three of the defect's structures and on the perfect cell, with the atoms held. Those are the states that were stable in r²SCAN or might become so, and the hybrid hasn't tested any other charge. The valence-band top is the perfect cell's highest level, moved by r²SCAN's step from its k-point to the true top, and the gap of 5.3 eV is HSE06's by our DFT code.", "As the Fermi level rises through the gap, the defect's charge goes from +1 to 0, then −1. (+1/0) lies 4.28 eV above the valence-band top and 1.03 eV below the conduction-band bottom. (0/−1) lies 4.50 eV above the valence-band top and 0.81 eV below the conduction-band bottom.", "Counting from the valence-band top, the study from r²SCAN's energies, in the same gap, has (+1/0) at 4.14 eV; (0/−1) unsettled at 4.37 eV. That study's energy at a charge of 0 isn't plain r²SCAN's, whose self-interaction tends to spread a carrier. The trapped electron's energy is taken from its orbital, as calculated in the same structure without that carrier.", "At a charge of +1, it has 1 O at 1.00 Å. At a charge of 0, with one unpaired electron and 68% of the atoms' spin on one Ti, it has 1 O at 0.99 Å. At a charge of −1, it has 2 Ti at 1.81 Å and 6 O at 2.18 Å.", "With self-interaction taken out, the study in r²SCAN traps an electron 1.17 eV from the conduction-band bottom, at a charge of 0. Methods can differ by half an eV or more on such a carrier, even on one structure.", "The charge 0 is stable by only 0.11 eV, which is within this method's error, so it may not be stable at all. In such a compound of Ti, HSE06's gap may be too wide as well as too narrow, and the levels' depths err with it."]}, "run_times": {"this_property": ["Our DFT code, r²SCAN single point (10 atoms, 98 k-points): 4 s on 4 vCPUs (AMD EPYC).", "Our DFT code, HSE06 single point with band energies (10 atoms, 4×4×4 k-mesh, bands at 4 k-points): 26 s on 16 vCPUs (AMD EPYC).", "Our DFT code, r²SCAN single point with band energies (10 atoms, 6×6×6 k-mesh, bands at 4 k-points): 7 s on 4 vCPUs (AMD EPYC).", "Our DFT code, r²SCAN DFPT Γ-point phonons, permittivity and Born charges with their ground state (10 atoms, 98 k-points, 98-point k-mesh for the density and further k-points of its own for the field's response): 7 s on 16 vCPUs (AMD EPYC).", "pydefect, finite-size charge corrections, 18 runs: 2 to 4 s each on 4 vCPUs, summing to 45 s.", "Its runs, timed or not, include those on the perfect crystal, and the semilocal search for the defect's structures."]}}